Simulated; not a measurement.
{"formula": "RbBiBe2Cl8", "space_group": "R-3", "property": "refractive index and optical absorption", "method": {"name": "r²SCAN with spin–orbit coupling, by independent particles, with the shift that would give HSE06's gap without the coupling, and without excitons, local fields or phonons", "program": "dft", "known_error": "In our tests it missed 15 measured gaps of compounds of Tl, Pb or Bi by 0.4 eV on average, mostly too low, and eight refractive indices were 4% too high."}, "notes": ["Each transition is smeared by 0.1 eV, which limits how well an onset is placed.", "The remaining notes are on the crystal's structure and ground state.", "Without spin–orbit coupling, the gap in r²SCAN+rVV10 of a compound of Pb, Bi or Po can be far wider than the real one, as it is in PbTe and Bi₂Te₃.", "With spin–orbit coupling a gap in r²SCAN+rVV10 is usually too narrow, so it needn't be nearer the real one than the gap without."], "values": {"refractive_index_at_long_wavelengths": 1.91, "electronic_permittivity": 3.64, "refractive_index_at_589_nm": 1.98, "refractive_index_at_589_nm_by_polarisation": {"across c": 1.97, "along c": 2.0}, "birefringence_at_long_wavelengths": 0.022, "birefringence_at_589_nm": 0.032, "abbe_number": 15, "onset_of_direct_absorption_at_1_per_μm_eV": 3.41, "onset_above_band_gap_eV": 0.06, "onset_of_direct_absorption_at_10_per_μm_eV": 3.45, "direct_absorption_at_589_nm_per_μm": 0, "efficiency_of_an_ideal_solar_cell_0.5_μm_thick_by_direct_absorption_percent": 1.6}, "structure": {"cell": {"a": 6.155, "c": 26.958}, "sites": [["Rb", "3a", 0, 0, 0], ["Bi", "3b", 0, 0, 0.5], ["Be", "6c", 0, 0, 0.2532], ["Cl", "6c", 0, 0, 0.3248], ["Cl", "18f", 0.0209, 0.3238, 0.774]], "relaxed_in": "r²SCAN+rVV10", "starting_structure": "a calculated one from the Alexandria database"}, "ground_state": {"method": "r²SCAN+rVV10", "program": "dft", "energy_above_hull_meV_per_atom": 25, "magnetic_order": "none"}, "notes_on_the_results": {"notes": ["Every transition is moved up by 0.71 eV, which without the coupling would make the least direct gap 4.59 eV, as in HSE06. The coupling narrows r²SCAN's least direct gap by 1.18 eV, to 2.71 eV, which the shift makes 3.41 eV. It narrows r²SCAN's band gap by 1.19 eV, and the same change turns the 4.55 eV in HSE06 into 3.35 eV.", "Up to 10 eV, the mean ε₂, smoothed by 0.1 eV, has peaks of 1.9 at 4.0 eV, 1.9 at 4.4 eV and 2.8 at 6.7 eV.", "Without the coupling, by the same functional and shift, absorption would reach 1 per μm at 4.59 eV, which is 0.04 eV above its band gap of 4.55 eV; the index at 589 nm would be 1.92; the Abbe number would be 24.2; a film's efficiency would be 0.0%."]}, "run_times": {"this_property": ["r²SCAN single point, 2 runs (12 atoms): 6 s (32 k-points) and 14 s (196 k-points) on 4 vCPUs (Intel Xeon).", "r²SCAN single point with band energies, 3 runs (12 atoms, 32 k-points): from 10 s (bands at 15 k-points) to 21 s (bands at 52 k-points) on 4 vCPUs (Intel Xeon), summing to 51 s.", "HSE06 single point with band energies (12 atoms, 25 k-points, bands at 4 k-points): 25 s on 16 vCPUs (Intel Xeon).", "r²SCAN+SOC single point with band energies (12 atoms, 32 k-points, with a search for the band edges over many further k-points): 10 s on 16 vCPUs (Intel Xeon).", "r²SCAN+SOC single point with independent-particle optics (12 atoms, 81 k-points, 2,187-point k-mesh for the optics, 194 bands): 9.1 min on 16 vCPUs (Intel Xeon).", "r²SCAN single point with independent-particle optics (12 atoms, 81 k-points, 2,187-point k-mesh for the optics, 97 bands): 67 s on 16 vCPUs (Intel Xeon).", "r²SCAN single point with independent-particle optics (12 atoms, 81 k-points, 97 bands, k·p interpolation between the k-points): 43 s on 4 vCPUs (Intel Xeon).", "Together these used 3.0 vCPU-hours."]}}